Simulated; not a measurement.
{"formula": "Bi(SeO3)Cl", "space_group": "P2_12_12_1", "property": "lattice thermal conductivity", "of": {"temperature_K": 300}, "method": {"name": "the phonons' Boltzmann equation with three-phonon, four-phonon and isotope scattering, and wave-like tunnelling between branches, on forces from r²SCAN", "program": "The DFT code, phono3py 4.13 and FourPhonon 1.3, with our own scripts for the force constants", "known_error": "In our test of r²SCAN near 300 K on 44 crystals that are bonded in three dimensions, it lay typically 13% above single crystals' measured values and 50% above polycrystals', and one in ten was off by a factor of 2."}, "notes": ["The crystal is taken as perfectly ordered, and any mixing of its elements on one kind of site, as in a solid solution, would usually lower the conductivity, and greatly if their masses differ widely.", "The conductivity is a mean over directions, for the perfect lattice as it is at 0 K, whether or not that survives to this temperature.", "The force constants were fitted to the forces in 70 randomly displaced supercells, with Born charges found by perturbation theory with r²SCAN.", "The strongest bonds set the cubic forces' share, which says little of a loosely held atom.", "The carriers' medians are weighted by the heat that each mode carries, and that of the free path needn't be the product of the other two. These medians follow whichever modes still carry the heat, so more scattering can raise them.", "Branches are counted from the lowest at each wavevector.", "The phonons' mesh has 245 wavevectors, and a listed mode's share of the heat is that of all its equivalent wavevectors together. The modes nearest Γ also stand for the longer waves that the mesh misses, so their shares, and those of the lowest frequencies, depend on the mesh.", "Tunnelling between branches is in the conductivity, and is left out of the shares of the heat and of the medians.", "Wavevectors q are in the reciprocal axes of the conventional cell.", "The vibrations are calculated without spin–orbit coupling, which can shift them with such heavy atoms.", "The remaining notes are on the crystal's structure and ground state.", "With spin–orbit coupling a gap in r²SCAN is usually too narrow, so it needn't be nearer the real one than the gap without."], "values": {"conductivity_W_per_m_K": 1.0, "conductivity_by_axis_W_per_m_K": {"a": 0.67, "b": 1.3, "c": 1.1}, "isotopically_pure_conductivity_W_per_m_K": 1.0, "conductivity_in_100_nm_grains_W_per_m_K": 0.88, "conductivity_by_axis_within_one_100_nm_grain_W_per_m_K": {"a": 0.57, "b": 1.1, "c": 0.98}, "frequency_below_which_heat_is_carried_in_100_nm_grains_cm-1": {"50%": 32, "90%": 139}, "percent_of_heat_by_the_lowest_three_branches_in_100_nm_grains": 66, "lattice_thermal_diffusivity_mm2_per_s": 0.57, "isochoric_heat_capacity_MJ_per_m3_K": 1.81, "heat_carriers": {"median_free_path_nm": 17, "median_speed_km_per_s": 1.5, "median_lifetime_ps": 10, "percent_of_heat_capacity_that_carries_half_the_heat": 0.77}, "frequency_below_which_heat_is_carried_cm-1": {"50%": 28, "90%": 109}, "percent_of_heat_by_frequency_cm-1": {"0 to 25": 42, "25 to 50": 35, "50 to 75": 8, "75 to 100": 4, "100 to 125": 1, "125 to 150": 2, "150 to 175": 1, "175 to 200": 1, "200 to 225": 0, "225 to 250": 1, "over 250": 5}, "percent_of_heat_by_branch": {"1": 32, "2": 20, "3": 21, "4": 2, "5": 3, "6": 2, "7 to 72": 21}, "modes_that_carry_the_most_heat": [{"branch": 3, "at": "q = (0, 1/7, 0)", "equivalent_wavevectors": 2, "frequency_cm-1": 21, "speed_km_per_s": 3.3, "lifetime_ps": 26, "percent_of_heat": 3.8}, {"branch": 1, "at": "q = (1/7, 0, 1/5)", "equivalent_wavevectors": 4, "frequency_cm-1": 11, "speed_km_per_s": 1.7, "lifetime_ps": 36, "percent_of_heat": 3.2}, {"branch": 3, "at": "q = (0, 1/7, 1/5)", "equivalent_wavevectors": 4, "frequency_cm-1": 32, "speed_km_per_s": 3.0, "lifetime_ps": 11, "percent_of_heat": 3.1}, {"branch": 3, "at": "q = (1/7, 1/7, 0)", "equivalent_wavevectors": 4, "frequency_cm-1": 27, "speed_km_per_s": 2.8, "lifetime_ps": 13, "percent_of_heat": 3.0}, {"branch": 1, "at": "q = (1/7, 1/7, 1/5)", "equivalent_wavevectors": 8, "frequency_cm-1": 16, "speed_km_per_s": 1.6, "lifetime_ps": 21, "percent_of_heat": 2.9}, {"branch": 3, "at": "q = (0, 0, 1/5)", "equivalent_wavevectors": 2, "frequency_cm-1": 23, "speed_km_per_s": 2.8, "lifetime_ps": 17, "percent_of_heat": 2.6}, {"branch": 2, "at": "q = (0, 0, 1/5)", "equivalent_wavevectors": 2, "frequency_cm-1": 17, "speed_km_per_s": 2.1, "lifetime_ps": 29, "percent_of_heat": 2.4}, {"branch": 1, "at": "q = (0, 1/7, 0)", "equivalent_wavevectors": 2, "frequency_cm-1": 11, "speed_km_per_s": 1.9, "lifetime_ps": 44, "percent_of_heat": 2.1}], "heat_capacity_weighted_anharmonic_linewidth_percent_of_frequency": 3.8, "cubic_forces_at_classical_thermal_displacements_percent_of_harmonic": 16, "four_phonon_percent_of_heat_carrying_phonons_scattering": 13, "tunnelling_percent_of_conductivity": 23}, "structure": {"cell": {"a": 6.537, "b": 7.998, "c": 8.651}, "sites": [["Bi", "4a", 0.0347, 0.1947, 0.3274], ["Se", "4a", 0.1546, 0.0935, 0.9494], ["Cl", "4a", 0.2477, 0.5175, 0.8553], ["O", "4a", 0.1174, 0.8887, 0.3531], ["O", "4a", 0.1693, 0.8789, 0.9653], ["O", "4a", 0.2346, 0.1549, 0.1286]], "relaxed_in": "r²SCAN", "starting_structure": "a calculated one from the Materials Project"}, "ground_state": {"method": "r²SCAN", "program": "dft", "energy_above_hull_meV_per_atom": 0, "magnetic_order": "none"}, "notes_on_the_results": {"notes": ["The conductivity would be 12% higher without four-phonon scattering, and unchanged in the relaxation-time approximation.", "Our own correction for the longest sound waves, which phono3py's mesh samples poorly, gives 12% of the conductivity.", "The grains' walls are taken to scatter every phonon. The conductivity in grains includes 0.24 W/(m K) of tunnelling, which was calculated again with the walls' scattering added to the modes' widths. The values by axis within one grain include tunnelling.", "Tunnelling isn't calculated again for the mean values without four-phonon scattering and with one isotope of each element, but is held at 0.24 W/(m K).", "By the fitted force constants, the lowest optical mode at Γ is 39 cm⁻¹, with 63% of its kinetic energy on Bi, 22% on Se and 13% on O; and the lowest mode of the waves that double the cell, at q = (1/2, 0, 1/2), is 26 cm⁻¹, with 63% of its kinetic energy on Bi, 15% on Se, 11% on Cl and 10% on O. Under 40 cm⁻¹ the fit can be off by tens of cm⁻¹, and can hide a weak instability. A mode can be low because its atoms are heavy, so these shares needn't show which atom is held most loosely.", "A separate calculation of its harmonic spectrum, by frozen waves, found no imaginary mode at its own wavevectors.", "The remaining notes are on the crystal's structure and ground state.", "Without spin–orbit coupling, a wide gap in r²SCAN of an oxide of Bi is typically within about 10% of the measured edge of absorption."]}, "run_times": {"this_property": ["Drawing of randomly displaced supercells: 2 s on 4 vCPUs (Intel Xeon).", "r²SCAN single point, 70 runs: from 8 s (72 atoms, 4 k-points) to 53 s (120 atoms, 6 k-points) on 16 vCPUs (AMD EPYC), summing to 23 min.", "r²SCAN single point, 4 runs (72 atoms, 2 k-points): 23 to 26 s each on 4 vCPUs (AMD EPYC), summing to 99 s.", "r²SCAN DFPT permittivity and Born charges with their ground state (24 atoms, 24 k-points, further k-points of its own for the field's response): 25 s on 16 vCPUs (AMD EPYC).", "phono3py and FourPhonon, phonon Boltzmann transport with three-phonon scattering and randomly sampled four-phonon processes, after a fit of force constants to given forces (24 atoms, 245 three-phonon q-points): 6.9 min on 16 vCPUs (AMD EPYC).", "Together these used 8.2 vCPU-hours."]}}